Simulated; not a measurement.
{"formula": "Cr3AlB4", "space_group": "Pmmm", "property": "surface energy and work function", "of": {"face": "(0 1 0)", "terminations": ["CrAlB2, with Cr2B2 at 1.45 Å beneath it as cut", "Cr2B2, with CrAlB2 at 1.46 Å beneath it as cut"]}, "method": {"name": "r²SCAN on a slab", "program": "dft", "known_error": "In our r²SCAN tests on four faces of Fe and Ni, work functions were 0.25 to 1.0 eV too low, and Fe's mean surface energy matched measurement; other magnets' are untested."}, "notes": ["Those differ slightly, which adds to the error of any difference between the runs, and can by itself fail a check.", "The slab was started in the crystal's magnetic order, and no other was tried at the face.", "The surface stress is rough: in our test on one face of a metal, it went from 0.8 to 1.9 N/m with the mesh and the thickness.", "The moments are sizes, for each element's outermost atoms, however deep those lie. Each is within a sphere whose radius is about 0.4 of its atom's shortest bond, so a change in that bond at the face changes the value by that alone.", "The cut breaks 33.5 Cr–B (2.17 to 2.27 Å), 20.9 Cr–Cr (2.82 to 2.92 Å), 16.7 Cr–Al (2.64 Å) and 8.4 B–B (1.73 Å) bonds per nm², for the two new faces together.", "The slab's two sides differ, so its energy and stress are their means, and any pair of numbers is in the order of the terminations.", "The slab is bare and stoichiometric. A learned potential (PET-OMat) chose its cut and starting positions, from which r²SCAN relaxed it, with its middle held. A reconstruction may have been missed, and no other thickness was tried.", "The remaining notes are on the crystal's structure and ground state.", "r²SCAN can give a metal moments that are too large, or that the real one lacks, and can choose the wrong order."], "caution": "The crystal's structure or ground state is in some doubt; see the notes after the results.", "structure": {"cell": {"a": 2.971, "b": 2.923, "c": 8.041}, "sites": [["Cr", "1a", 0, 0, 0], ["Cr", "2r", 0, 0.5, 0.2988], ["Al", "1d", 0.5, 0, 0.5], ["B", "2s", 0.5, 0, 0.2226], ["B", "2t", 0.5, 0.5, 0.1075]], "relaxed_in": "r²SCAN", "starting_structure": "a measured one from the Crystallography Open Database", "slab": {"atoms": 64, "thickness_A": 11.7, "surface_cell": {"a": 2.97, "b": 16.08, "gamma": 90.0}}}, "values": {"mean_surface_energy_J_per_m2": 3.14, "work_function_eV": [4.63, 4.86], "mean_tensile_surface_stress_averaged_over_directions_N_per_m": 3.2, "outer_atoms_move_out_from_slab_middle_A": [{"Al": -0.13, "B": 0.02, "Cr": -0.05}, {"B": 0.05, "Cr": 0.01}], "moment_within_spheres_of_topmost_atoms_μB": [{"Cr": 2.0}, {"Cr": 2.51}], "their_moment_within_spheres_in_the_crystal_μB": [{"Cr": 1.53}, {"Cr": 0.76}]}, "ground_state": {"method": "r²SCAN", "program": "dft", "energy_above_hull_meV_per_atom": 0, "magnetic_order": "antiferromagnetic", "kind_of_order_is_decided_in_this_method": false}, "notes_on_the_results": {"notes": ["Another cut of this face gives 3.16 J/m², as the mean of its two sides.", "The remaining notes are on the crystal's structure and ground state.", "The magnetic order is undecided, since the lowest states are too close to rank with confidence.", "In its magnetic order, a distortion shifts atoms by up to 0.02 Å, which is averaged out in the structure that is given."]}, "run_times": {"this_property": ["The learned potential PET-OMat, first guess at the structure, which DFT may not use (16 atoms): 9 s on 4 vCPUs (AMD EPYC).", "The learned potential PET-OMat, screening and relaxations of candidate slabs, 3 runs (at most 96 atoms): from 58 s (1 face) to 4.3 min (12 faces) on 16 vCPUs, summing to 6.4 min.", "r²SCAN relaxation in a fixed cell, 3 runs (spin-polarised, cell with vacuum): from 91 s to 96 s (both of those: 64 atoms, 39 k-points, 5 steps) on 16 vCPUs (AMD EPYC), summing to 4.7 min.", "r²SCAN single point, 8 runs (spin-polarised): from 40 s (16 atoms, 1,710 k-points) to 4.3 min (64 atoms, 95 k-points, cell with vacuum) on 16 vCPUs, summing to 17 min.", "r²SCAN relaxation in a fixed cell, with its SCF unconverged (64 atoms, 52 k-points, spin-polarised, cell with vacuum): 35 min on 16 vCPUs (AMD EPYC).", "r²SCAN relaxation in a fixed cell (64 atoms, 52 k-points, spin-polarised, cell with vacuum, 7 steps): 73 min on 32 vCPUs (AMD EPYC).", "r²SCAN relaxation in a fixed cell (64 atoms, 49 k-points, spin-polarised, cell with vacuum, 7 steps): 68 min on 16 vCPUs (AMD EPYC).", "r²SCAN single point (64 atoms, 76 k-points, spin-polarised, cell with vacuum): 24 min on 16 vCPUs (AMD EPYC).", "Together these used 80 vCPU-hours.", "These runs were for 5 cuts of its faces together."]}}